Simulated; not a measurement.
{"formula": "SiC", "crystal": "4H-SiC", "space_group": "P6_3mc", "property": "how much a point defect lowers the lattice thermal conductivity", "of": {"defect": "Er on Si's site", "site": "2a (0, 0, 0)", "charge": 1, "unpaired_electrons": 2, "guest's_distance_from_that_site_in_r²SCAN_Å": 0.19, "masses_amu": {"Er": 167.3, "Si": 28.1}, "1e20_per_cm3_as_percent_of_the_atoms": 0.1}, "series": ["Defects on Si's site in 4H-SiC, at a charge of +1, as scatterers of heat", "Er on Si's site in 4H-SiC, at each charge, as a scatterer of heat", "Er on Si's site in different crystals, at a charge of +1, as a scatterer of heat"], "method": {"programs": "VASP 6.6.1 for the forces, phono3py 4.13 for three-phonon scattering and the Boltzmann equation, FourPhonon 1.3 for four-phonon scattering, and our own scripts for the sum over the three lowest branches, isotope scattering (by Tamura's formula), relaxations, force constants and T-matrix", "steps": ["The defect's spin and starting structure were taken from a separate search of ours in VASP, among several structures. By that search's energies in r²SCAN, set against HSE06's band edges, this is its stable charge for Fermi levels from 0 to 0.48 eV above the valence-band top, in a gap of 3.14 eV.", "It was relaxed in r²SCAN in supercells of 72 and 256 sites, and from r²SCAN's structure in HSE06 and in PBEsol in 72, each at that method's own lattice constants, in a uniform background charge, with its spin held. Since one k-point can distort a defect in the small supercell, r²SCAN relaxed it there with 3 symmetric ones, and the force that one alone then leaves was taken out of the other two methods' relaxations. Its distances and stretching constants are given for the large supercell in r²SCAN, and for the small one in the other two. ", "In each of those, force constants were calculated for the guest and its first neighbours, and for any far-moved or spin-bearing atoms and their neighbours, by moves of ±0.02 Å, with symmetry used for equivalent atoms. In r²SCAN's small supercell that was done for the nearest 18 atoms, out to about the second neighbours, and every method takes the outer ones' part from there. HSE06 and PBEsol take the change from the small supercell to the large one from r²SCAN. Further out, to about 8 Å, the change in the force constants comes from the defect's strain and the pure crystal's third-order constants.", "Each phonon's rate of scattering is the T-matrix's, which holds to all orders for one defect in an endless crystal (after Mingo and others, 2010). It's averaged over the defect's orientations, multiplied by the concentration, and added to the phonon's other rates. A rate that is given for a frequency is a weighted mean over the phonons within about 12% of it, each scaled to it as the fourth power (or within about 20% and as the square, for the pure crystal's). So near a sharp resonance it can be far from the rate at that very frequency. Mass and bonds interfere, so their separate parts don't add up to the whole. A resonance here is a frequency at which one scattering channel's phase shift rises through an odd multiple of π/2, where that channel scatters as strongly as it can. It may be sharp or very broad, and is counted only if the shift goes on by at least 0.1π before it falls back. The shifts are found with the crystal's spectrum smoothed over about 0.2% of its highest frequency, so a resonance that needs a sharper feature of that spectrum, such as a flat band's edge, isn't counted. In 200 tests on coarser grids of frequencies and wavevectors, 96% gave the same result within 3%. In the others the lowest resonance moved by up to 60%, or was found on only one grid.", "The pure crystal was relaxed in each method, at 0 K and with no thermal expansion. HSE06's was relaxed in r²SCAN with the hybrid's change in the forces and stress added, as found in a supercell of 72 atoms.", "Its harmonic force constants come from moving each atom by ±0.02 Å, in r²SCAN in a supercell of 256 atoms. HSE06's and PBEsol's are those, plus the method's own difference from r²SCAN in 72 atoms. Each supercell has one k-point, away from Γ, and a cutoff of 420 eV. The dipoles' long-range part has VASP's Born charges in PBEsol, and the electronic permittivity in r²SCAN from our DFT code. It's multiplied by 1.02 in HSE06 and 0.92 in PBEsol, as fitted to their distant force constants.", "Its third- and fourth-order constants were fitted to the forces in small, randomly shaken supercells, in r²SCAN and in PBEsol. HSE06 has no fit of its own. It takes r²SCAN's, with the third order multiplied by 1.03, the ratio of the two methods' cubic forces in one shaken supercell.", "The conductivity is the lattice's alone, with three-phonon, four-phonon and natural isotope scattering, and is a mean over directions unless one is named. Relaxation times were summed over a mesh of 3,703 wavevectors, except in the three lowest branches, which our own script summed over 6,000 distinct ones that crowd towards Γ. There the three- and four-phonon rates are interpolated, with the three-phonon ones near Γ calculated on meshes two and four times as fine. For longer waves than were calculated, both are taken to fall as the square of the frequency. What the full solution of the Boltzmann equation adds to the relaxation times' result was taken from a mesh of 1,125 wavevectors, and the tunnelling between branches was added."], "known_error": "This method missed our pass mark against measurements at 300 K. For 11 impurities that give few free carriers, r²SCAN's added thermal resistivity is typically off by a factor of 1.6, either way, where the mark was 1.5. The worst three are off by 2.5 to 3, and the conductivity itself typically by 22%. Of 21 pairs of their samples that differ clearly, 15 are in the right order. A twelfth impurity gave no result. It's much worse for dopants that give free carriers. For five in Si, 3C-SiC and GaN, the measured added resistivity is typically four times r²SCAN's, and can be far more, probably because the carriers' own scattering is left out. So these values aren't those of a crystal with that many free carriers. The change in the force constants is cut off beyond the nearest atoms, in every method alike. Against r²SCAN's own forces for a frozen sound wave, on ten dopants, that put the bonds' part of the scattering off by about 10% in the middle of the acoustic band, and by a typical factor of 1.5 (2.7 at worst) at the lowest frequencies tested, either way. Against published calculations of 12 defects, r²SCAN's added resistivity is within 40% for nine. For three shallow dopants it's about two to four times smaller than theirs, which we haven't explained."}, "results": {"r²SCAN": {"mean_conductivity_at_300_K_without_free_carriers_W_per_m_K": {"pure": 412, "1e17 per cm³": 407, "1e18 per cm³": 380, "1e19 per cm³": 284, "1e20 per cm³": 116, "1e21 per cm³": 28.6}, "defects_per_cm3_that_lower_it_by": {"a tenth": 1.5e+18, "half": 2.9e+19}, "with_1e20_defects_per_cm3": {"fall_at_300_K_percent": 72, "added_thermal_resistivity_at_300_K_m_K_per_kW": 6.2, "conductivity_at_300_K_with_part_of_the_scattering_W_per_m_K": {"the change of mass alone": 136, "the change of the bonds alone": 162}, "other_conductivities_W_per_m_K": {"across c, at 300 K": {"pure": 438, "with_defects": 119}, "along c, at 300 K": {"pure": 360, "with_defects": 108}, "at 200 K": {"pure": 898, "with_defects": 153}, "at 400 K": {"pure": 260, "with_defects": 96.3}, "at 600 K": {"pure": 150, "with_defects": 73.7}, "with boundaries that limit free paths to 20 nm, at 300 K": {"pure": 32.1, "with_defects": 24.0}, "with boundaries that limit free paths to 100 nm, at 300 K": {"pure": 93.8, "with_defects": 49.4}, "with boundaries that limit free paths to 1000 nm, at 300 K": {"pure": 233, "with_defects": 75.6}}, "below_which_half_of_the_heat_is_carried_by_relaxation_times_at_300_K": {"frequency_THz": {"pure": 5.1}, "free_path_nm": {"pure": 700}}, "mean_scattering_rates_of_phonons_at_300_K_per_ns": {"2 THz": {"by_the_defects": 13, "by_their_mass_alone": 2.6, "by_their_bonds_alone": 0.91, "in_the_pure_crystal": 1.9}, "3 THz": {"by_the_defects": 850, "by_their_mass_alone": 27, "by_their_bonds_alone": 5.9, "in_the_pure_crystal": 6.6}, "4 THz": {"by_the_defects": 82, "by_their_mass_alone": 360, "by_their_bonds_alone": 35, "in_the_pure_crystal": 6.6}, "6 THz": {"by_the_defects": 54, "by_their_mass_alone": 160, "by_their_bonds_alone": 260, "in_the_pure_crystal": 22}, "8 THz": {"by_the_defects": 92, "by_their_mass_alone": 64, "by_their_bonds_alone": 110, "in_the_pure_crystal": 30}, "12 THz": {"by_the_defects": 130, "by_their_mass_alone": 66, "by_their_bonds_alone": 90, "in_the_pure_crystal": 100}}}, "lowest_resonance": {"frequency_THz": 2.6}, "the_guest's_neighbours": [{"to": "1 C", "distance_Å": 2.19, "stretching_constant_eV_per_Å2": 10.3}, {"to": "2 C", "distance_Å": 2.22, "stretching_constant_eV_per_Å2": 8.8}, {"to": "1 C", "distance_Å": 2.24, "stretching_constant_eV_per_Å2": 9.4}], "Si's_neighbours_in_the_pure_crystal": [{"to": "4 C", "distance_Å": 1.88, "stretching_constant_eV_per_Å2": 10.2}], "principal_stiffnesses_against_moving_that_atom_alone_eV_per_Å2": {"Er": [15.6, 18.0, 20.2], "Si in the pure crystal": [25.7, 26.7, 26.7]}}, "HSE06": {"no_result": "By the symmetry of its structure in HSE06, some of the guest's principal stiffnesses should be equal, but they came out 12% apart. So the force constants that HSE06 takes from r²SCAN don't fit that structure, and no values are given."}, "PBEsol": {"mean_conductivity_at_300_K_without_free_carriers_W_per_m_K": {"pure": 415, "1e17 per cm³": 410, "1e18 per cm³": 383, "1e19 per cm³": 285, "1e20 per cm³": 113, "1e21 per cm³": 27.7}, "defects_per_cm3_that_lower_it_by": {"a tenth": 1.5e+18, "half": 2.8e+19}, "with_1e20_defects_per_cm3": {"fall_at_300_K_percent": 73, "added_thermal_resistivity_at_300_K_m_K_per_kW": 6.4, "conductivity_at_300_K_with_part_of_the_scattering_W_per_m_K": {"the change of mass alone": 132, "the change of the bonds alone": 152}, "other_conductivities_W_per_m_K": {"across c, at 300 K": {"pure": 440, "with_defects": 118}, "along c, at 300 K": {"pure": 363, "with_defects": 105}, "at 200 K": {"pure": 888, "with_defects": 147}, "at 400 K": {"pure": 262, "with_defects": 95.0}, "at 600 K": {"pure": 151, "with_defects": 73.0}, "with boundaries that limit free paths to 20 nm, at 300 K": {"pure": 31.6, "with_defects": 23.6}, "with boundaries that limit free paths to 100 nm, at 300 K": {"pure": 92.0, "with_defects": 48.8}, "with boundaries that limit free paths to 1000 nm, at 300 K": {"pure": 230, "with_defects": 75.3}}, "below_which_half_of_the_heat_is_carried_by_relaxation_times_at_300_K": {"frequency_THz": {"pure": 4.9}, "free_path_nm": {"pure": 850}}, "mean_scattering_rates_of_phonons_at_300_K_per_ns": {"2 THz": {"by_the_defects": 29, "by_their_mass_alone": 3.2, "by_their_bonds_alone": 1.2, "in_the_pure_crystal": 2.2}, "3 THz": {"by_the_defects": 360, "by_their_mass_alone": 36, "by_their_bonds_alone": 9.1, "in_the_pure_crystal": 6.0}, "4 THz": {"by_the_defects": 53, "by_their_mass_alone": 500, "by_their_bonds_alone": 78, "in_the_pure_crystal": 5.8}, "6 THz": {"by_the_defects": 52, "by_their_mass_alone": 120, "by_their_bonds_alone": 180, "in_the_pure_crystal": 23}, "8 THz": {"by_the_defects": 100, "by_their_mass_alone": 60, "by_their_bonds_alone": 110, "in_the_pure_crystal": 35}, "12 THz": {"by_the_defects": 120, "by_their_mass_alone": 67, "by_their_bonds_alone": 80, "in_the_pure_crystal": 100}}}, "lowest_resonance": {"frequency_THz": 2.4}, "the_guest's_neighbours": [{"to": "3 C", "distance_Å": 2.2, "stretching_constant_eV_per_Å2": 10.0}, {"to": "1 C", "distance_Å": 2.24, "stretching_constant_eV_per_Å2": 8.9}], "Si's_neighbours_in_the_pure_crystal": [{"to": "4 C", "distance_Å": 1.89, "stretching_constant_eV_per_Å2": 10.3}], "principal_stiffnesses_against_moving_that_atom_alone_eV_per_Å2": {"Er": [14.5, 17.2, 19.5], "Si in the pure crystal": [24.6, 25.6, 25.6]}}}, "agreement": "At 300 K, 1e20 of these defects per cm³ lower the mean conductivity by 72% in r²SCAN and 73% in PBEsol. So the methods agree closely on the added resistivity, whose largest value is 1.03 times the smallest. Beside that of the Si that it replaces, the guest's mean stiffness is 32% lower in r²SCAN and 32% lower in PBEsol. In r²SCAN and PBEsol the changes of mass and of the bonds scatter about equally. The lowest resonance is at 2.6 THz in r²SCAN and 2.4 THz in PBEsol.", "structure": {"host": {"cell_in_Å": {"r²SCAN": {"a": 3.076, "c": 10.071}, "HSE06": {"a": 3.069, "c": 10.048}, "PBEsol": {"a": 3.079, "c": 10.08}}, "sites_in_r²SCAN": [["Si", "2a", 0.0, 0.0, 0.0], ["Si", "2b", 0.3333, 0.6667, 0.25], ["C", "2a", 0.0, 0.0, 0.1874], ["C", "2b", 0.3333, 0.6667, 0.4381]], "starting_structure": "a calculated one from the Alexandria database"}, "the_guest's_place_in_r²SCAN_as_fractions_of_the_cell": [0.987, 0.993, 0.981], "nearby_atoms_in_r²SCAN_in_Å_from_the_guest_with_x_along_a_and_y_in_the_plane_of_a_and_b": [["Er", 0.0, 0.0, 0.0], ["C", 1.84, 1.06, -0.52], ["C", -1.84, 1.09, -0.55], ["C", 0.03, -2.15, -0.55], ["C", 0.03, 0.02, 2.24], ["C", 0.03, 0.02, -2.87], ["Si", 1.64, 0.95, -2.36], ["Si", -1.58, 0.95, -2.39], ["Si", 0.03, -1.84, -2.4], ["Si", -3.13, 0.01, 0.22], ["Si", -1.56, -2.71, 0.22], ["Si", -1.54, 2.76, 0.22], ["Si", 1.62, -2.71, 0.22], ["Si", 3.17, 0.02, 0.21], ["Si", 1.6, 2.73, 0.21], ["Si", -1.5, -0.86, 2.75], ["Si", 1.57, -0.86, 2.74], ["Si", 0.03, 1.79, 2.74]]}, "notes": {"on all the methods": ["These values are for this defect alone, spread at random, with no clusters or precipitates. The higher concentrations may be far more than the crystal can dissolve.", "A charged defect comes with free carriers or with other defects that balance its charge, and their own scattering is left out, as is any heat that carriers conduct. For a shallow dopant, the free carriers can scatter more than the dopant does.", "The charge's pull on the ions is included only within the supercell. In 16 tests in r²SCAN, carrying it on to 11 Å by Coulomb's law typically raised the added resistivity by about 10% (from −4 to +21%), so it's probably a little low here, unless other charges screen that pull. The rates at the lowest frequencies typically rose by half, and at most nearly threefold, while some others fell. In 56 more tests it moved the lowest resonance by over 10% in about a tenth, and at most by a factor of two.", "Scattering by the defect's spin, or by its hopping between equivalent distortions, is left out.", "The 4f electrons of Er are held in the core, as many as Er³⁺ has.", "Spin–orbit coupling is left out.", "In r²SCAN, the added resistivity at 1e20 per cm³ changes by 4.7% without the finest mesh of wavevectors, by relaxation times, and by 0.63% if the second neighbours' own force constants come from the strain alone.", "The pure crystal's own force constants and scattering rates were calculated once beforehand, in 392 core-hours, which the runs below leave out.", "VASP prints its BRMIX warning once in a charged cell's first, rough run, since that starts from neutral atoms' density. That one is harmless."], "on r²SCAN": ["Its highest filled level lies only 0.35 eV below the lowest empty one of that spin. The force constants are sensitive to that gap, and phonons may also scatter by exciting the electrons, which is left out."], "on PBEsol": ["Its highest filled level lies only 0.31 eV below the lowest empty one of that spin. The force constants are sensitive to that gap, and phonons may also scatter by exciting the electrons, which is left out."]}, "run_times": ["r²SCAN relaxation in VASP, 3 runs (72 to 256 atoms): 959 to 3,632 s each on 32 vCPUs (AMD EPYC, Intel Xeon).", "r²SCAN relaxation in VASP (72 atoms): 149 s on 16 vCPUs (AMD EPYC).", "r²SCAN force constants in VASP, 3 runs (72 atoms): 591 to 2,110 s each on 16 vCPUs (AMD EPYC, Intel Xeon).", "the change in the force constants, and the supercell's stability, 4 runs: 1 to 2 s each on 4 vCPUs (AMD EPYC).", "r²SCAN force constants in VASP, 11 runs (256 atoms): 3,593 to 7,838 s each on 32 vCPUs (AMD EPYC, Intel Xeon).", "the T-matrix, and the Boltzmann equation in phono3py, 3 runs: 244 to 404 s each on 16 vCPUs (AMD EPYC, Intel Xeon).", "the scattering's phase shifts, for any resonances, 3 runs: 58 to 72 s each on 16 vCPUs (AMD EPYC).", "HSE06 relaxation in VASP, 2 runs (72 atoms): 1,717 to 2,590 s each on 16 vCPUs (AMD EPYC).", "HSE06 single point, with the orbitals' phases, in VASP (72 atoms): 1,601 s on 16 vCPUs (Intel Xeon).", "HSE06 force constants in VASP, 5 runs (72 atoms): 4,899 to 12,970 s each on 16 vCPUs (AMD EPYC, Intel Xeon).", "PBEsol relaxation in VASP (72 atoms): 175 s on 16 vCPUs (Intel Xeon).", "PBEsol force constants in VASP (72 atoms): 2,150 s on 16 vCPUs (AMD EPYC)."]}